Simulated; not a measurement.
{"series": "Fe on Ta's site in different crystals", "what_changes": "the host, in order of its band gap", "about": "These values are gathered from the members' own records, and the series may have further members that aren't given here. A pair of members is compared in the methods that have both. The methods disagree on it if two put it in opposite orders, each by more than any stated margin, and it's otherwise too close to tell if one is within that margin. Signs are counted likewise. A percentage is null where the mean size is within the margin. Agreement between methods doesn't show that they're right.", "quantities": [{"quantity": "the donor level, at which it stops being positive, in eV below the conduction-band bottom", "methods_and_checks": ["Each member is one guest atom in a supercell at one k-point, corrected for the cell's size, and usually by a larger cell in r²SCAN, which in narrow gaps has four. With VASP its structures were searched for in PBEsol and relaxed in r²SCAN, with rVV10 where that is named. The hybrids HSE06 and DD-RSH-CAM, in our DFT code, start mainly from those and from each other's, and r²SCAN's levels are set against HSE06's band edges, so the three aren't independent. Spin–orbit coupling is left out. Where an element has several sites, members may be on different ones. A value that isn't settled is left out, and the members' own records have further doubts. On 104 measured levels r²SCAN was 14% of the gap off on average, which passed our mark. It missed on 3d metals on a site and in Ge. On 105 measured levels HSE06 was 13% of the gap off on average, which passed our mark. It missed on 3d metals on a site, on interstitials and in Ge. On 98 measured levels DD-RSH-CAM was 16% of the gap off on average, which passed our mark. It missed on 3d metals on a site, on interstitials, in Ge, on single acceptors, on interstitial hydrogen and on 3d metals. The tests of the method as it's run here weren't blind: the calculation, and our rules for which values count, were refined after results on those cases had been seen, though nothing was fitted to them. In earlier blind tests against measurement, all three passed our mark on hydrogen and missed it on single donors, and r²SCAN passed it on 3d metals and missed it on single acceptors. A level in the gap is never negative, so the tally of signs says nothing here."], "members": [{"member": "Ta3N5 (Cmcm)", "note": "It is (+3/−2) in r²SCAN and HSE06. It isn't settled in DD-RSH-CAM. It was also given starting structures that our other runs suggested, which other members may have lacked.", "r²SCAN": 1.21, "HSE06": 1.15}, {"member": "SrBi2Ta2O9 (Cmc2_1)", "note": "It is (+2/−1) in HSE06. None is counted, though there may be one, in r²SCAN. It isn't settled in DD-RSH-CAM. It has no larger supercell.", "HSE06": 2.8}, {"member": "Ta2O5 (C2/c)", "note": "It is (+1/−1) in HSE06 and DD-RSH-CAM. It has no larger supercell.", "r²SCAN": 3.83, "HSE06": 3.87, "DD-RSH-CAM": 4.1}, {"member": "LiTaO3 (R3c)", "note": "It is (+3/0) in r²SCAN and HSE06. It has no larger supercell.", "r²SCAN": 4.31, "HSE06": 4.16, "DD-RSH-CAM": 4.38}], "agreement": {"margin": 0.05, "all methods": {"on_each_member's_sign": {"agree": 3, "disagree": 0}, "on_each_pair's_order": {"agree": 3, "disagree": 0}}, "r²SCAN against HSE06": {"on_each_member's_sign": {"agree": 3, "disagree": 0}, "on_each_pair's_order": {"agree": 3, "disagree": 0}, "mean_difference": 0.0567, "mean_absolute_difference_as_percent_of_the_mean_size": 2.7, "mean_absolute_difference_in_changes_between_members_as_percent_of_their_mean_size": 6.3}, "DD-RSH-CAM against HSE06": {"on_each_member's_sign": {"agree": 2, "disagree": 0}, "on_each_pair's_order": {"agree": 1, "disagree": 0}, "mean_difference": 0.225, "mean_absolute_difference_as_percent_of_the_mean_size": 5.6, "mean_absolute_difference_in_changes_between_members_as_percent_of_their_mean_size": 3.4}}}, {"quantity": "the acceptor level, at which it turns negative, in eV above the valence-band top", "methods_and_checks": ["Each member is one guest atom in a supercell at one k-point, corrected for the cell's size, and usually by a larger cell in r²SCAN, which in narrow gaps has four. With VASP its structures were searched for in PBEsol and relaxed in r²SCAN, with rVV10 where that is named. The hybrids HSE06 and DD-RSH-CAM, in our DFT code, start mainly from those and from each other's, and r²SCAN's levels are set against HSE06's band edges, so the three aren't independent. Spin–orbit coupling is left out. Where an element has several sites, members may be on different ones. A value that isn't settled is left out, and the members' own records have further doubts. On 104 measured levels r²SCAN was 14% of the gap off on average, which passed our mark. It missed on 3d metals on a site and in Ge. On 105 measured levels HSE06 was 13% of the gap off on average, which passed our mark. It missed on 3d metals on a site, on interstitials and in Ge. On 98 measured levels DD-RSH-CAM was 16% of the gap off on average, which passed our mark. It missed on 3d metals on a site, on interstitials, in Ge, on single acceptors, on interstitial hydrogen and on 3d metals. The tests of the method as it's run here weren't blind: the calculation, and our rules for which values count, were refined after results on those cases had been seen, though nothing was fitted to them. In earlier blind tests against measurement, all three passed our mark on hydrogen and missed it on single donors, and r²SCAN passed it on 3d metals and missed it on single acceptors. A level in the gap is never negative, so the tally of signs says nothing here."], "members": [{"member": "Ta3N5 (Cmcm)", "note": "It is (+3/−2) in r²SCAN and HSE06. It isn't settled in DD-RSH-CAM. It was also given starting structures that our other runs suggested, which other members may have lacked.", "r²SCAN": 1.06, "HSE06": 1.13}, {"member": "SrBi2Ta2O9 (Cmc2_1)", "note": "It is (+2/−1) in HSE06. It isn't settled in DD-RSH-CAM. It has no larger supercell.", "r²SCAN": 1.33, "HSE06": 0.96}, {"member": "Ta2O5 (C2/c)", "note": "It is (+1/−1) in HSE06 and DD-RSH-CAM. It has no larger supercell.", "r²SCAN": 1.62, "HSE06": 0.88, "DD-RSH-CAM": 1.54}, {"member": "LiTaO3 (R3c)", "note": "It is (0/−2) in each method. It has no larger supercell.", "r²SCAN": 2.1, "HSE06": 1.52, "DD-RSH-CAM": 2.22}], "agreement": {"margin": 0.05, "all methods": {"on_each_member's_sign": {"agree": 4, "disagree": 0}, "on_each_pair's_order": {"agree": 3, "disagree": 3}}, "HSE06 against r²SCAN": {"on_each_member's_sign": {"agree": 4, "disagree": 0}, "on_each_pair's_order": {"agree": 3, "disagree": 3}, "mean_difference": -0.405, "mean_absolute_difference_as_percent_of_the_mean_size": 28.8, "mean_absolute_difference_in_changes_between_members_as_percent_of_their_mean_size": 77.4}, "DD-RSH-CAM against r²SCAN": {"on_each_member's_sign": {"agree": 2, "disagree": 0}, "on_each_pair's_order": {"agree": 1, "disagree": 0}, "mean_difference": 0.02, "mean_absolute_difference_as_percent_of_the_mean_size": 5.4, "mean_absolute_difference_in_changes_between_members_as_percent_of_their_mean_size": 41.7}}}, {"quantity": "formation energy from the elements at 0 K, with the Fermi level in mid-gap, in eV", "methods_and_checks": ["The guest comes from its element at 0 K, and any atom that it replaces returns to its own, so no compound limits their chemical potentials. The Fermi level is in the middle of HSE06's gap, and each method has its own lowest charge there. The elements have r²SCAN's structures and magnetic orders in each method, but for weak moments and moves worth under 0.05 eV, and any change that r²SCAN found in a larger supercell is added in each. Unless it's noted otherwise, the r²SCAN and rev-vdW-DF2 values are VASP's, shifted by our DFT code's difference from it on single points in r²SCAN. The HSE06 value comes from the same code and supercells as its levels, with no dispersion forces. The rev-vdW-DF2 value comes from single points in VASP on r²SCAN's structures and spins, at each charge within 0.5 eV of the lowest in r²SCAN. HSE06's and rev-vdW-DF2's formation energies haven't been checked against measurements."], "members": [{"member": "Ta3N5 (Cmcm)", "note": "The charge in mid-gap is −2 in r²SCAN, −2 in HSE06, −1 in rev-vdW-DF2. HSE06's value rests on elemental Fe and Ta, and a hybrid is poorly suited to a magnetic metal. It was also given starting structures that our other runs suggested, which other members may have lacked.", "r²SCAN": 5.6, "HSE06": 5.23, "rev-vdW-DF2": 5.58}, {"member": "SrBi2Ta2O9 (Cmc2_1)", "note": "The charge in mid-gap is −2 in r²SCAN, −2 in HSE06, −1 in rev-vdW-DF2. HSE06's value rests on elemental Fe and Ta, and a hybrid is poorly suited to a magnetic metal. It has no larger supercell.", "r²SCAN": 7.11, "HSE06": 6.48, "rev-vdW-DF2": 7.28}, {"member": "Ta2O5 (C2/c)", "note": "HSE06's value rests on elemental Fe and Ta, and a hybrid is poorly suited to a magnetic metal. It has no larger supercell.", "r²SCAN": 6.74, "HSE06": 6.13, "rev-vdW-DF2": 6.99}, {"member": "LiTaO3 (R3c)", "note": "HSE06's value rests on elemental Fe and Ta, and a hybrid is poorly suited to a magnetic metal. It has no larger supercell.", "r²SCAN": 6.87, "HSE06": 6.32, "rev-vdW-DF2": 7.14}], "agreement": {"margin": 0.1, "all methods": {"on_each_member's_sign": {"agree": 4, "disagree": 0}, "on_each_pair's_order": {"agree": 6, "disagree": 0}}, "HSE06 against r²SCAN": {"on_each_member's_sign": {"agree": 4, "disagree": 0}, "on_each_pair's_order": {"agree": 6, "disagree": 0}, "mean_difference": -0.54, "mean_absolute_difference_as_percent_of_the_mean_size": 8.2, "mean_absolute_difference_in_changes_between_members_as_percent_of_their_mean_size": 18.0}, "rev-vdW-DF2 against r²SCAN": {"on_each_member's_sign": {"agree": 4, "disagree": 0}, "on_each_pair's_order": {"agree": 6, "disagree": 0}, "mean_difference": 0.167, "mean_absolute_difference_as_percent_of_the_mean_size": 2.7, "mean_absolute_difference_in_changes_between_members_as_percent_of_their_mean_size": 20.4}}}]}